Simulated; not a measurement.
{"formula": "Ag2InGaTe2Se2", "space_group": "C2", "property": "spin–orbit splittings at the band edges", "method": {"name": "r²SCAN with spin–orbit coupling", "program": "dft", "known_error": "In our tests on 11 semiconductors with no atom heavier than tellurium, r²SCAN's split-off energies were typically 5% under the measured ones (in Carrier and Wei, arXiv:cond-mat/0403409), while its gaps are usually too narrow, and its spin splittings have had only one test against measurement (Sakano et al., arXiv:1205.3005)."}, "notes": ["The bands, and so the gap, were made self-consistent with spin–orbit coupling, with no atom moved.", "Coordinates of k are in the reciprocal axes of the conventional cell.", "The remaining notes are on the crystal's structure and ground state.", "r²SCAN+rVV10 puts Cu's and Ag's filled d levels too high, so such a compound's gap is typically 0.6 to 1.1 eV too narrow, and can close.", "With spin–orbit coupling a gap in r²SCAN+rVV10 is usually too narrow, so it needn't be nearer the real one than the gap without."], "caution": "Some of these results are doubtful; see the notes after them.", "structure": {"cell": {"a": 8.828, "b": 11.859, "c": 6.145, "beta": 134.27}, "sites": [["Ag", "2a", 0, 0, 0], ["Ag", "2b", 0, 0.7805, 0.5], ["In", "2a", 0, 0.5126, 0], ["Ga", "2b", 0, 0.2735, 0.5], ["Te", "4c", 0.2359, 0.148, 0.4862], ["Se", "4c", 0.2249, 0.3868, 0.9615]], "relaxed_in": "r²SCAN+rVV10", "starting_structure": "a calculated one from the Materials Project"}, "values": {"r²SCAN_gap_without_the_coupling_eV": 0.68, "r²SCAN_gap_with_the_coupling_eV": 0.54, "valence_top_at": "near k = (0.02, 0, 0)", "conduction_bottom_at": "Γ", "valence_split_off_energy_eV": 0.46, "valence_spin_splitting_meV": 17, "valence_spin_splitting_coefficient_α_eV_Å": 0.44, "conduction_spin_splitting_meV": 0, "conduction_spin_splitting_coefficient_α_eV_Å": 0.18}, "ground_state": {"method": "r²SCAN+rVV10", "program": "dft", "energy_above_hull_meV_per_atom": 23, "magnetic_order": "none"}, "notes_on_the_results": {"notes": ["r²SCAN's gap with the coupling, 0.54 eV, is well under HSE06's with spin–orbit coupling, 0.96, which can make the spin splittings many times too large.", "Without the coupling, the valence edge at Γ has three levels within 166 meV. With it, the second pair of levels there lies 73 meV lower than the first, and the third 520 meV lower. That fits one threefold level which the crystal field has split, with a split-off energy of 465 meV, though the levels' orbitals weren't examined.", "Without the coupling, the conduction edge isn't a threefold level that lies clear of the other bands, so it gets no split-off energy.", "Spins at the valence edge: the band's two branches lie 17 meV apart. The edge lies 0.023 Å⁻¹ from Γ, where time reversal makes them meet, and 4.7 meV higher than the band there. Near Γ they part by 2αk, with a linear coefficient α of 0.44 eV Å roughly along [1 0 2] and next to nothing across it. The spins keep mostly to one axis, roughly along [1 0 1]. Their component along it makes up 100% of their squared length, with each direction of k weighted by its splitting squared. By the same measure, Rashba's pattern makes up 23%.", "Spins at the conduction edge: the band's two branches lie within 1 meV of each other. Near Γ they part by 2αk, with a linear coefficient α of 0.18 eV Å roughly along [1 0 2] and 0.07 across it. The spins mix Rashba's pattern with a radial one. Their component along any one axis makes up at most 80% of their squared length, with each direction of k weighted by its splitting squared. By the same measure, Rashba's pattern makes up 67%."]}, "run_times": {"this_property": ["r²SCAN single point, 2 runs (8 atoms): 11 s (45 k-points) and 29 s (180 k-points) on 4 vCPUs (AMD EPYC).", "r²SCAN single point with band energies (8 atoms, 96 k-points, bands at 171 k-points): 21 s on 16 vCPUs (AMD EPYC).", "r²SCAN single point with band energies (8 atoms, 96 k-points, bands at 5 k-points): 20 s on 4 vCPUs (AMD EPYC).", "r²SCAN+SOC single point with band energies (8 atoms, 72 k-points, with a search for the band edges over many further k-points): 2.6 min on 16 vCPUs (AMD EPYC).", "Together these used 51 vCPU-minutes."]}}